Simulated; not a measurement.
{"formula": "Mn4Ta2O9", "space_group": "P-3c1", "property": "relaxed structure and formation energy", "method": {"name": "r²SCAN+U (U = 1.7 eV on Mn)", "program": "dft", "known_error": "On oxides and halides with a U in our tests, it missed measured formation enthalpies by 0.03 eV per atom and volumes by 1% on average. Its competing phases and elements may have used any of our builds. Put on one zero, their energies agreed within 0.13 meV per atom in nine of ten, but about one magnetic run in fifty ended in another state."}, "notes": ["A learned potential took the relaxation's first steps, and DFT finished it. No distortion of lower symmetry was looked for, except any that an order of spins or orbitals brings, so the crystal may be unstable against one.", "The values with spin–orbit coupling rest on a further run, with no atom moved and the spins started along c. All the others leave it out.", "The hull is built from a list of measured and predicted phases of these elements, in the same method. Most of those were relaxed by a learned potential and then loosely by DFT, which in a few left the potential's cell as it was.", "The energies of the metals with a U, and of O₂, F₂ and Cl₂, each have a shift that is fitted to measured formation enthalpies.", "A label such as Mn1 counts that element's sites, in the structure's order.", "The formation energy is relative to Mn's fitted energy, bcc Ta and O₂'s fitted energy.", "Our list of phases has no other structure of this formula, so none was compared.", "In our tests on oxides of divalent Mn or Ni, the gap in r²SCAN with a U was mostly too narrow, by up to 1.8 eV.", "r²SCAN+U can choose the wrong magnetic order, or give one to a crystal that really has none."], "structure": {"cell": {"a": 5.324, "c": 14.351}, "sites": [["Mn", "4d", "1/3", "2/3", 0.0185], ["Mn", "4d", "1/3", "2/3", 0.3036], ["Ta", "4c", 0, 0, 0.1432], ["O", "6f", 0.2769, 0, 0.25], ["O", "12g", 0.0274, 0.3353, 0.9139]], "relaxed_in": "r²SCAN+U (U = 1.7 eV on Mn)", "before_relaxation": {"source": "a calculated one from the Materials Project", "space_group": "P-3c1", "cell": {"a": 5.294, "c": 14.345}, "sites": [["Mn", "4d", "1/3", "2/3", 0.0174], ["Mn", "4d", "1/3", "2/3", 0.3038], ["Ta", "4c", 0, 0, 0.143], ["O", "6f", 0.279, 0, 0.25], ["O", "12g", 0.0265, 0.3377, 0.9144]]}}, "values": {"formation_energy_eV_per_atom": -2.62, "energy_above_hull_meV_per_atom": 0, "band_gap_eV": 3.14, "gap_is_direct": true, "least_direct_gap_eV": 3.14, "density_g_per_cm3": 6.84, "volume_Å3_per_atom": 11.74, "magnetic_order": "antiferromagnetic", "kind_of_order_is_decided_in_this_method": true, "net_moment_μB_per_formula_unit": 0.0, "formation_energy_with_spin_orbit_eV_per_atom": -2.618, "band_gap_with_spin_orbit_eV": 3.11, "dimensions_of_bonding": 3, "is_polar": false, "nearest_neighbours_Å": {"Ta–O": 1.9, "Mn–O": 2.09}, "neighbours": {"Mn1": "6 O (3 at 2.15 and 3 at 2.27 Å) [MnO₆ octahedron, angles 81 to 101°]", "Mn2": "6 O (3 at 2.09 and 3 at 2.32 Å) [MnO₆ octahedron, uneven bonds, angles 78 to 107°]", "Ta": "6 O (3 at 1.90 and 3 at 2.13 Å) [TaO₆ octahedron, uneven bonds, angles 74 to 103°]", "O1": "2 Mn at 2.09 Å and 2 Ta at 2.13 Å", "O2": "1 Ta at 1.90 Å and 3 Mn (1 at 2.15, 1 at 2.27 and 1 at 2.32 Å)"}, "shortest_distances_of_other_pairs_Å": {"Ta–Ta": 3.07, "Mn–Mn": 3.08, "Mn–Ta": 3.17}, "lowest_mixture_of_other_formulas": [{"formula": "Mn3Ta2O8", "space_group": "C2/c", "share_of_atoms": 0.867, "formation_energy_eV_per_atom": -2.702, "structure_is_by_analogy": true}, {"formula": "MnO", "space_group": "Fm-3m", "share_of_atoms": 0.133, "formation_energy_eV_per_atom": -1.97, "structure_is_from": "the Materials Project"}], "energy_above_that_mixture_meV_per_atom": -15}, "measured": ["The measured magnetic order is antiferromagnetic, in ferromagnetic chains along c, coupled antiferromagnetically, at 1 K, by neutron diffraction, on a powder (Panja et al., arXiv:1904.10671, 2019).", "The measured Néel temperature is 102 K, by neutron diffraction, on a powder (Narayanan et al., Physical Review B, 2018).", "The measured direction of the moments is along c, at 1 K, by neutron diffraction, on a powder (Panja et al., arXiv:1904.10671, 2019).", "A real order can be non-collinear, or repeat over a longer distance than any of the few arrangements that are calculated.", "Measured: band gap 3.5 eV (powder, UV-vis diffuse reflectance).", "Measured: density 6.81 g/cm³ (hexagonal, Mn4Nb2O9 type, X-ray density)."], "notes_on_the_results": {"notes": ["Through its 6 O, Mn1 shares a face with 1 Mn, edges with 3 Mn, and corners with 3 Mn (Mn–O–Mn 127°) and 6 Ta. Through its 6 O, Mn2 shares a face with 1 Mn, edges with 3 Ta, and corners with 6 Mn (Mn–O–Mn 111 to 127°) and 3 Ta. Through its 6 O, Ta shares a face with 1 Ta, edges with 3 Mn, and corners with 9 Mn.", "The Mn₃Ta₂O₈ in the mixture lies 18 meV per atom below a measured form, which is in space group I4_1/a (COD 4343261).", "The relaxed crystal is itself among the listed phases, one from the Materials Project, and the Materials Project or the COD lists a sample in its space group.", "Occupations of the d shells' natural orbitals, out of 1 for each spin, with U = 1.7 eV on Mn: Mn1, majority 1.00 × 3, 0.98 × 2 and minority 0.09 × 2, 0.03 × 3; Mn2, majority 1.00 × 2, 0.99 × 3 and minority 0.09 × 2, 0.04 × 2, 0.03.", "The band gap is direct, at Γ."]}, "run_times": {"relaxation_and_ground_state": ["r²SCAN+U single point, 23 runs (spin-polarised): from 12 s (30 atoms, 36 k-points, light settings) to 2.6 min (30 atoms, 144 k-points) on 4 vCPUs, summing to 12 min.", "r²SCAN+U single point, 32 runs (spin-polarised): from 5 s (30 atoms, 36 k-points, light settings) to 38 s (60 atoms, 18 k-points, light settings) on 16 vCPUs, summing to 6.6 min.", "r²SCAN+U relaxation, 2 runs (30 atoms, 36 k-points, spin-polarised, 6 steps): 38 s to 4.4 min each on 4 vCPUs.", "r²SCAN+U single point with band energies (30 atoms, 144 k-points, bands at 48 k-points, spin-polarised): 5 s on one H100 GPU.", "r²SCAN+U single point with band energies (30 atoms, 144 k-points, bands at 4 k-points, spin-polarised): 52 s on 4 vCPUs (AMD EPYC 9R45).", "r²SCAN+U single point with band energies (30 atoms, 36 k-points, bands at 7 k-points, spin-polarised): 15 s on 16 vCPUs (AMD EPYC).", "r²SCAN+U+SOC single point with band energies (30 atoms, 36 k-points, bands at 7 k-points): 15 s on one H100 GPU.", "Together these used 3.0 vCPU-hours and 20 s of an H100."]}}